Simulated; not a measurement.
{"formula": "CrRuRhGa", "space_group": "F-43m", "property": "Mössbauer parameters", "of": {"nucleus": "99Ru"}, "method": {"name": "r²SCAN", "program": "dft", "known_error": "In our tests its isomer shifts missed 11 measured ones by 0.06 mm/s on average, of a range of 1.9."}, "notes": ["The parameters are for atoms at rest. Velocities are for the γ ray of 89.4 keV. The coupling is eQVzz, for the excited level's tabulated quadrupole moment Q of +231 mb (Stone, IAEA, INDC(NDS)-0833, 2021).", "The hyperfine field rests on the calculated magnetic order, leaves out its orbital and dipolar parts, which can be as large, and isn't given as a value. In our tests on two oxides, with parallel spins, it was 0.9 and 2.9 times the measured one.", "The isomer shift is against Ru metal, from the density at the nucleus by a straight line that is fitted to the measured shifts of 11 sites. Four of those are complex ions, which we calculated in salts of our own choice. We haven't compared this nucleus's calculated couplings with measured ones.", "The gradients are those of the magnetic state, whose order, uneven filling of the orbitals or slight distortion can give a site a gradient or an asymmetry that the structure's symmetry forbids.", "The remaining notes are on the crystal's structure and ground state.", "r²SCAN can give a metal moments that are too large, or that the real one lacks, and can choose the wrong order."], "values": {"sites": {"Ru": {"isomer_shift_mm_per_s": -0.4, "quadrupole_coupling_mm_per_s": -0.03, "Vzz_1e21_V_per_m2": -0.42, "asymmetry": 0.08, "Vzz_axis": "along ⟨100⟩", "contact_hyperfine_field_T": null}}}, "structure": {"cell": {"a": 5.98}, "sites": [["Cr", "4a", 0, 0, 0], ["Ru", "4c", 0.25, 0.25, 0.25], ["Rh", "4d", 0.75, 0.75, 0.75], ["Ga", "4b", 0.5, 0.5, 0.5]], "relaxed_in": "r²SCAN", "starting_structure": "a calculated one from the Alexandria database"}, "ground_state": {"method": "r²SCAN", "program": "dft", "energy_above_hull_meV_per_atom": 0, "magnetic_order": "antiferromagnetic"}, "notes_on_the_results": {"notes": ["At Ru the calculation gives a contact hyperfine field of zero.", "By Löwdin's projections, Ru's d orbitals hold 7.46 electrons, and dxy + dx²−y² − (dxz + dyz)/2 − dz² is 0.00, with z along the axis of Vzz. These counts move charge from anions to cations, so they compare only between sites with like neighbours, and to about 0.03 electron. A positive imbalance makes Vzz more positive, but uneven p orbitals, which aren't counted, often outweigh it.", "The structure's symmetry would allow no gradient at Ru, but the magnetic order, or a distortion too slight to be shown, breaks that symmetry."]}, "run_times": {"this_property": ["r²SCAN single point with electric field gradients, 2 runs (16 atoms, spin-polarised): 52 s (432 k-points) and 88 s (864 k-points) on 16 vCPUs (AMD EPYC).", "r²SCAN single point (16 atoms, 1,024 k-points, spin-polarised): 2.4 min on 16 vCPUs (AMD EPYC).", "Together these used 75 vCPU-minutes."]}}